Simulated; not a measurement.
{"formula": "Mg4HgS5", "space_group": "R3m", "property": "point defect", "of": {"defect": "Mg vacancy", "site": ["Mg", "3a", 0, 0, 0]}, "method": {"name": "HSE06 supercell at one k-point, with the atoms held where r²SCAN left them after a search in PBEsol, and corrected for its size", "program": "VASP 6.6.1, with our DFT code for the band gap and the permittivities, and pydefect 0.10.1 for the correction", "known_error": "This sort of defect wasn't checked systematically, but donors' levels deeper than 0.1 eV were 0.3 eV from measured ones on average, and anion vacancies' 0.5 eV; it binds localised holes less deeply than our study in r²SCAN, by up to 2 eV in the widest gaps."}, "notes": ["The remaining notes are on the crystal's structure and ground state.", "The gap in r²SCAN is typically 20 to 30% too narrow, by our tests."], "caution": "Some of these results are doubtful; see the notes after them.", "structure": {"cell": {"a": 4.044, "c": 49.432}, "sites": [["Mg", "3a", 0, 0, 0], ["Mg", "3a", 0, 0, 0.1969], ["Mg", "3a", 0, 0, 0.3988], ["Mg", "3a", 0, 0, 0.7978], ["Hg", "3a", 0, 0, 0.597], ["S", "3a", 0, 0, 0.1472], ["S", "3a", 0, 0, 0.3492], ["S", "3a", 0, 0, 0.5454], ["S", "3a", 0, 0, 0.7482], ["S", "3a", 0, 0, 0.9505]], "relaxed_in": "r²SCAN", "starting_structure": "a calculated one from the Alexandria database"}, "values": {"stable_charges": null, "transition_levels": null}, "ground_state": {"method": "r²SCAN", "program": "our DFT code", "energy_above_hull_meV_per_atom": 38, "magnetic_order": "none"}, "notes_on_the_results": {"notes": ["Charges from +2 to −2 were calculated, in a supercell of 70 atoms whose images lie 10.7 Å apart. There, at one mean-value k-point, away from Γ, VASP relaxed 38 defect structures with PBEsol, and then, with r²SCAN, the best at each charge that the defect held. A relaxation stops, often at its first step in the second functional, once it is predicted to gain under 4 meV more in the first or 8 meV in the second, and that gain is counted. One that runs out of steps may have up to 50 meV left. The size correction (after Kumagai and Oba) uses a static permittivity of 7.3 to 8.7 by axis. Of three sites it is on the one that is lowest at a charge of −2, by 0.14 and 0.26 eV in PBEsol. Its other charges were started only there, and on another site its levels may differ. Of the four sites that Mg has, only three were calculated.", "VASP then ran HSE06 on six of the defect's structures and on the perfect cell, with the atoms held. Those are the states that were stable in r²SCAN or might become so, and the hybrid hasn't tested any other charge. The valence-band top is the perfect cell's highest level, moved by r²SCAN's step from its k-point to the true top, and the gap of 2.3 eV is HSE06's by our DFT code. These values leave out spin–orbit coupling, which narrows the ground state's gap by 0.03 eV.", "Its levels in HSE06 aren't settled, since not every run finished soundly.", "Counting from the valence-band top, the study from r²SCAN's energies, in the same gap, has (+2/−1) unsettled at 0.61 eV; (−1/−2) at 1.17 eV. That study's energy at a charge of −1 isn't plain r²SCAN's, whose self-interaction tends to spread a carrier. The trapped hole's energy is taken from its orbital, as calculated in the same structure without that carrier.", "These further numbers aren't settled. By HSE06's own states, at +2, +1, 0, −1 and −2, the metastable (−1/−2) lies 0.58 eV above the valence-band top, and (+2/−2) lies 0.83 eV above the valence-band top."]}, "run_times": {"this_property": ["Our DFT code, r²SCAN single point (10 atoms, 49 k-points): 8 s on 4 vCPUs (AMD EPYC).", "Our DFT code, HSE06 single point (10 atoms, 49 k-points): 19 s on 16 vCPUs (Intel Xeon).", "Our DFT code, r²SCAN single point with band energies (10 atoms, 100 k-points, bands at 4 k-points): 6 s on 4 vCPUs (AMD EPYC).", "Our DFT code, r²SCAN DFPT Γ-point phonons, permittivity and Born charges with their ground state (10 atoms, 100 k-points, further k-points of its own for the field's response): 55 s on 16 vCPUs (AMD EPYC).", "pydefect, finite-size charge corrections, 44 runs: 2 to 4 s each on 4 vCPUs, summing to 1.8 min.", "Its runs, timed or not, include those on the perfect crystal, and the semilocal search for the defect's structures."]}}